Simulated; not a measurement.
{"material": "amorphous Al₅₆P₂₄Si₁₃La₇ oxide", "nominal_atomic_percent": {"Al": 19.96, "La": 2.5, "O": 64.35, "P": 8.56, "Si": 4.63}, "how_its_cells_were_made": "The learned potential PET-MAD-S 1.6 cooled 6 melts of about 100 atoms (starting temperature 3700 to 4500 K) at 81 to 98 K/ps, with its pressure corrected to DFT's, to 45% of their starting temperature, and then to 300 K in a few ps. VASP, in r²SCAN+rVV10 without spin, then relaxed each glass's atoms and volume at 0 K. Springs kept the hot anions from pairing. So fast a quench leaves more disorder than a real glass has, and the composition may really crystallise or unmix.", "cell": "Number 1 of 6. One cell's values scatter about the glass's.", "atoms_in_the_cell": {"Al": 20, "La": 2, "O": 63, "P": 8, "Si": 5}, "structure": {"method": "A learned potential's quench, last relaxed in r²SCAN+rVV10 by our DFT code.", "cubic_cell_side_angstrom": 10.532, "positions_angstrom": {"Al": [[2.03, 10.2, 6.02], [3.86, 3.31, 3.6], [0.64, 0.41, 0.77], [1.63, 2.65, 7.07], [1.0, 1.88, 3.57], [9.77, 9.0, 8.01], [8.62, 4.79, 9.54], [10.15, 0.8, 5.77], [7.49, 2.63, 4.84], [8.2, 8.38, 5.87], [5.63, 7.02, 6.66], [3.81, 0.29, 3.11], [9.75, 9.46, 3.21], [0.38, 6.48, 1.69], [0.05, 3.47, 1.05], [8.77, 5.87, 7.05], [7.51, 0.73, 7.1], [4.0, 2.59, 8.55], [5.41, 5.68, 1.04], [0.42, 7.64, 5.64]], "La": [[1.58, 5.55, 8.71], [7.87, 10.44, 0.58]], "O": [[1.98, 6.1, 0.94], [5.77, 0.81, 6.71], [7.95, 9.92, 2.96], [7.59, 4.64, 8.06], [10.14, 4.93, 1.79], [1.67, 8.79, 4.91], [2.55, 3.49, 8.36], [1.65, 7.3, 7.03], [8.62, 8.59, 9.42], [5.61, 3.19, 8.35], [2.95, 7.01, 3.4], [7.91, 6.24, 10.11], [5.29, 5.37, 7.28], [6.68, 3.59, 6.08], [9.85, 5.41, 8.44], [10.4, 0.49, 4.01], [0.61, 7.9, 2.73], [1.6, 3.83, 0.19], [4.18, 1.3, 9.61], [3.52, 1.78, 7.02], [6.83, 1.11, 4.25], [4.74, 2.32, 4.94], [0.55, 6.02, 4.76], [8.59, 1.64, 5.93], [3.92, 4.77, 4.56], [0.51, 1.94, 1.79], [5.23, 6.09, 2.69], [5.22, 3.06, 2.47], [0.29, 3.46, 4.19], [4.25, 0.72, 1.42], [9.63, 7.5, 6.9], [7.25, 2.01, 1.36], [9.51, 8.44, 4.66], [2.78, 1.79, 3.42], [7.38, 6.85, 6.4], [5.36, 8.09, 8.02], [3.04, 7.6, 9.15], [10.05, 0.78, 9.99], [5.29, 7.0, 10.46], [7.87, 8.13, 1.17], [0.06, 2.23, 7.85], [0.21, 9.95, 6.69], [9.42, 3.28, 10.11], [0.69, 8.72, 8.97], [2.64, 4.14, 2.44], [3.96, 4.71, 0.34], [7.54, 3.53, 3.33], [2.6, 9.64, 2.7], [2.22, 0.07, 0.06], [8.05, 1.5, 8.61], [9.3, 4.68, 5.79], [2.76, 9.73, 7.52], [5.41, 9.97, 3.18], [4.82, 7.18, 5.18], [4.51, 9.49, 10.2], [3.73, 0.08, 5.22], [8.28, 9.69, 7.15], [1.2, 4.24, 6.35], [1.34, 1.44, 5.74], [10.03, 9.93, 1.54], [6.86, 9.24, 5.08], [6.73, 4.42, 1.05], [10.09, 7.16, 0.31]], "P": [[6.74, 10.17, 3.88], [6.24, 4.19, 7.4], [2.61, 4.68, 1.05], [4.5, 1.23, 5.94], [3.74, 0.25, 0.09], [8.63, 7.52, 0.02], [6.68, 3.23, 2.06], [0.21, 4.6, 5.22]], "Si": [[4.63, 7.99, 9.44], [2.07, 8.31, 3.38], [2.03, 8.47, 8.15], [9.55, 1.96, 9.03], [4.29, 6.23, 3.99]]}}, "density": {"method": "The volume that VASP's r²SCAN+rVV10 gave after the learned potential's quench.", "known_error": "It was 4% from the measured density (root mean square) in 45 oxide glasses and dense films.", "g_per_cm3": 3.15}, "thermal_conductivity": {"method": "Calculated by the harmonic theory of Allen and Feldman, in r²SCAN+rVV10 without spin, by our plane-wave PAW DFT code. That relaxed the cell's atoms again at its volume, to 0.003 eV/Å, and found its force constants by perturbation theory, at 500 eV and Γ. They were interpolated to 4×4×4 wavevectors, with the long-ranged forces of the Born charges. A mode's diffusivity sums its couplings to the others by the heat flux, and we gave that sum's delta function a Gaussian's standard deviation of 1.5 meV, which is four spacings of the lower half of the modes. The modes have Bose–Einstein statistics, and the structure is frozen at every temperature. Anharmonicity, the long free paths of sound waves, any electrons' heat and a film's interfaces are left out.", "known_error": "It usually reads low, and it failed its check on films. For about 55 bulk oxide glasses at room temperature, it gave a median 0.8 of the measured value, and 0.65 to 1.1 for eight in ten. About a quarter of those were measured as diffusivities, which we multiplied by our own heat capacities. For 19 oxide and nitride films the median was 0.8 too, but that range was 0.5 to 1.6, and it predicted the changes between one laboratory's films no better than assuming none. In–Zn and In–Ga–Zn oxides read 0.45 to 0.75, and no oxide of Hf or Zr could be checked. Other temperatures are nearly unchecked, and the cold values can be much lower still, as Si₃N₄'s was at 100 K.", "at_300_k_w_per_m_k": 1.04, "along_x_y_and_z_at_300_k_w_per_m_k": [0.967, 1.12, 1.03], "by_temperature_w_per_m_k": {"100 K": 0.473, "150 K": 0.685, "200 K": 0.84, "250 K": 0.954, "300 K": 1.04, "400 K": 1.15, "500 K": 1.22, "600 K": 1.26}}, "dielectric_response": {"method": "Perturbation theory in r²SCAN+rVV10 by our DFT code, on a shifted 2×2×2 mesh, with the ions' part from the harmonic modes at Γ. One soft mode can dominate that part in a cell.", "known_error": "These weren't themselves checked against measurements. In 356 oxide cells both constants were a median 2% above those of a method in VASP, whose static constant erred by about 25% against measured oxides. That one was 1.6 to 1.8 times too high for five of nine films with much La or Zr, and only 0.4 to 0.6 of the four highest measured constants, those of Nb₂O₅, SrTa₂O₆, LaLuO₃ and a bismuth borate.", "electronic_dielectric_constant": 2.66, "static_dielectric_constant": 7.3, "mean_born_charges_e": {"Al": 2.87, "La": 3.9, "O": -1.74, "P": 3.56, "Si": 3.15}}, "run_times": ["r²SCAN+rVV10 relaxation, perturbation theory with a field and Allen–Feldman sums in our DFT code (98 atoms): 386 s on 16 vCPUs (AMD EPYC)."]}